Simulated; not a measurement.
{"formula": "KYb3F10", "space_group": "Fm-3m", "property": "band gap", "method": {"name": "HSE06, without phonons or spin–orbit coupling", "program": "dft", "known_error": "We have no test on such magnets, and in our tests on 44 magnetic insulators of 3d metals HSE06 missed the measured gap by 0.7 eV on average."}, "notes": ["Spin–orbit coupling, which is left out, splits a partly filled f shell, and may change this gap markedly.", "The remaining notes are on the crystal's structure and ground state.", "r²SCAN binds trivalent Yb too weakly, by about 0.6 eV for each Yb atom beyond its usual error, and divalent YbCl₂ by 0.4, in our tests against measurement. It also puts Yb's filled 4f levels too high, which narrows the gap of a compound of divalent Yb or closes it.", "r²SCAN can choose the wrong magnetic order, or give one to a crystal that really has none."], "caution": "The crystal's structure or ground state is in some doubt; see the notes after the results.", "structure": {"cell": {"a": 11.385}, "sites": [["K", "8c", 0.25, 0.25, 0.25], ["Yb", "24e", 0.2597, 0, 0], ["F", "32f", 0.3877, 0.3877, 0.3877], ["F", "48h", 0, 0.1655, 0.1655]], "relaxed_in": "r²SCAN", "starting_structure": "a measured one from the Crystallography Open Database"}, "values": {"band_gap_eV": 6.46, "gap_type": "direct", "valence_top_at": "Γ", "conduction_bottom_at": "Γ", "least_direct_gap_eV": 6.46, "band_gap_with_spin_orbit_eV": null}, "ground_state": {"method": "r²SCAN", "program": "dft", "energy_above_hull_meV_per_atom": 0, "band_gap_eV": 1.18, "band_gap_with_spin_orbit_eV": 0.83, "magnetic_order": "ferromagnetic", "kind_of_order_is_decided_in_this_method": false}, "notes_on_the_results": {"notes": ["Both edges belong to the minority spin.", "HSE06 with spin–orbit coupling isn't set up here for magnets. The change that the coupling makes in r²SCAN would leave a gap of 6.11 eV, but what it does to this partly filled shell there needn't hold in HSE06.", "The remaining notes are on the crystal's structure and ground state.", "The magnetic order is undecided, since the lowest states are too close to rank with confidence.", "The ground state's band edges weren't searched for again with spin–orbit coupling, so its gap with that may be too wide."]}, "run_times": {"this_property": ["HSE06 single point with band energies (28 atoms, 3×3×3 k-mesh, bands at 3 k-points, spin-polarised): 4.2 min on 16 vCPUs (AMD EPYC)."]}}